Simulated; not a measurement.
{"step": "SiI2CH2CHCH2* → CH2CHCH2* + SiI2*", "face": "MnP-type RhSi(011)", "about": "Part of a network of reactions for the thermal atomic layer deposition of RhSi on itself. The slab was cut from the crystal at rev-vdW-DF2's lattice (a = 5.570, b = 3.107, c = 6.393 Å), and is 7.0 Å thick, with its lowest 50% of atoms held and Si outermost. In rev-vdW-DF2 it had the lowest surface energy of 38 endings of 9 low-index faces that aren't polar, each in its smallest cell, at chemical potentials midway between those of the film's equilibria with its two neighbouring solids. In rev-vdW-DF2's tests of this slab with Cl, CO and an adatom, a finer k-mesh than the energies' moved an energy of adsorption by up to 0.02 eV (1.2%), and more held layers by 0.05 eV (3.8%), where the percentages are of those energies' mean size. The film is taken to be this form of the crystal, though it may grow in another, or be amorphous.", "method": "Plane-wave PAW DFT in our DFT code. rev-vdW-DF2 made the structures and vibrations, from starts that learned potentials proposed, and r²SCAN+rVV10, optB88-vdW and RPBE are single points on those structures. optB88-vdW is close kin to rev-vdW-DF2, so their agreement shows little, and RPBE has no dispersion, so it binds large fragments too weakly. A star marks what is adsorbed. Each fragment is alone in its cell on a clean face, where a film that grows is crowded and rough. Energies are electronic, with no zero-point energy unless they say so. The slab is Rh48Si48, with its lowest 48 atoms held, in a cell of 1.58 nm² by 25 Å, with a dipole correction. Its k-mesh is 2×2 shifted for structures and 2×2 shifted for energies, which are extrapolated from a Gaussian smearing of 0.2 eV. Each energy had a search for lower electronic states. rev-vdW-DF2's also tested for a magnet, and the other methods have spin only where it found one. Wavenumbers are with the slab held still, so by the reduced mass the stretch of a bond to one of its atoms is too low, by up to about half where that atom is much the lighter. Reactants and products are each at their lowest found, and apart, from runs that aren't among those timed here. Atoms count as bonded within 1.22 times the sum of their covalent radii plus 0.1 Å, and hollows of different stacking aren't told apart.", "search": "The learned potential PET-MAD began 18 scans and 40 guesses with the bonds half made, and refined the lowest, which it also tried at 24 other places. Another learned potential climbed from 32 copies of the lowest tops. A second search began from a low pose of SiI2CH2CHCH2* that DFT had relaxed, and DFT also tried pulling that apart. DFT tried 4 of the lowest paths, and a lower one may exist. Moves between sites and conformers are taken to be faster than the step. One calculator jumped between all these structures, which is the likely cause of any warning on its trajectory's energy.", "known_errors": ["Against 15 barriers of small molecules on Ru, Rh, Ir and NiAl, derived from measurements (three are those of functionals that match molecular beams, one of them RPBE), the mean absolute error was 0.41 eV (46% of the mean size) in rev-vdW-DF2, 0.50 (55%) in r²SCAN+rVV10, 0.35 (39%) in optB88-vdW and 0.16 (18%) in RPBE. On average rev-vdW-DF2 put the 7 from the gas 0.56 eV (77%) too low, the 5 splittings on the surface 0.29 eV (31%) too low and the 3 recombinations 0.28 eV (22%) too high. In rev-vdW-DF2, 29 differences between them of over 0.2 eV (0.87 on average) were 58% off, and 86% had the right sign. So rev-vdW-DF2 missed our pass mark (0.2 eV and 25%, with differences under 50% off and 85% right in sign). RPBE met it. Trends between faces are barely tested. No measured case had a halogen, a precursor or a large ligand, or was on Mo or a silicide.", "A random 162 steps were searched again on PET-MAD alone, about three times as hard and from another seed. In rev-vdW-DF2 its top was over 0.1 eV lower (about 14% of a typical barrier) in 24, and that much higher in 11. Only 10 of the lower ones were converged saddles that lead to the products, and those were at most 0.5 eV lower.", "As a test of the program alone, VASP made r²SCAN+rVV10 single points on the same structures for 1099 steps of smaller fragments without spin. Its barriers differed from our DFT code's by a mean 0.004 eV (0.6% of their mean size), and by at most 0.03."], "outcome": "The top is a saddle that was converged on DFT's forces, with a negative curvature along its mode. DFT relaxations from its two sides gave the structures before and after it. Those could stop at 0.05 eV/Å, so either may be a shelf and no true minimum.", "top_above_the_reactants_eV": {"rev-vdW-DF2": 0.59, "r²SCAN+rVV10": 0.75, "optB88-vdW": 0.56, "RPBE": 0.63, "range": "0.19 eV, 30% of their mean size (0.19 eV without RPBE)"}, "reaction_energy_eV": {"rev-vdW-DF2": -0.13, "r²SCAN+rVV10": -0.09, "optB88-vdW": -0.12, "RPBE": -0.22, "range": "0.13 eV, 93% of their mean size (0.04 eV without RPBE)", "signs": "agree"}, "rates": {"about": "By transition-state theory, at kT/h over the highest in free energy of the top and the two sides, with no tunnelling, diffusion or count of equivalent paths. Where two fragments meet, a constant is per site, and is to be multiplied by both coverages. The adsorbate's atoms vibrate harmonically on a rigid slab, with imaginary modes and those under 50 cm⁻¹ raised to that, which understates the entropy of what is loosely bound.", "°C": [200, 300, 400], "forward": {"rev-vdW-DF2_zero_point_change_to_the_top_eV": -0.01, "rev-vdW-DF2_prefactor_over_the_top_at_300_°C_per_s": "6.4e+13", "log10_rate_constant_per_s": {"rev-vdW-DF2": [7.5, 8.7, 9.5], "r²SCAN+rVV10": [5.8, 7.3, 8.3], "optB88-vdW": [7.9, 9.0, 9.8], "RPBE": [7.1, 8.4, 9.3], "range": [2.1, 1.7, 1.5], "range_without_RPBE": [2.1, 1.7, 1.5]}}, "backward": {"rev-vdW-DF2_zero_point_change_to_the_top_eV": 0.0, "rev-vdW-DF2_prefactor_over_the_top_at_300_°C_per_s": "5.0e+12", "log10_rate_constant_per_s": {"rev-vdW-DF2": [4.9, 6.3, 7.3], "r²SCAN+rVV10": [3.7, 5.3, 6.4], "optB88-vdW": [5.4, 6.7, 7.6], "RPBE": [3.5, 5.1, 6.3], "range": [1.9, 1.6, 1.3], "range_without_RPBE": [1.7, 1.4, 1.2]}}}, "in_rev-vdW-DF2": {"apart": {"SiI2CH2CHCH2*": "C to 1 Si (×2); Si to 2 Rh; I to 1 Si; I to 1 Rh", "CH2CHCH2*": "C to 1 Si (×2)", "SiI2*": "I to 1 Rh; Si to 2 Rh; I to 1 Si"}, "along_the_path": {"before": {"eV_against_the_top_on_the_structures_mesh": -0.2, "parting_C6–Si9_Å": 1.99, "bonded": "C to 1 Si; Si to 2 Rh; I to 1 Rh; I to 2 Rh"}, "top": {"eV_against_the_top_on_the_structures_mesh": 0.0, "parting_C6–Si9_Å": 2.69, "bonded": "C to 1 Si; Si to 2 Rh; I to 2 Rh"}, "after": {"eV_against_the_top_on_the_structures_mesh": -0.47, "parting_C6–Si9_Å": 5.48, "bonded": "C to 1 Si; Si to 2 Rh; I to 1 Rh"}}, "at_the_top": {"bonds_to_the_slab_Å": {"C1–Si(s)": [1.98], "Si9–Rh(s)": [2.31, 2.46], "I11–Rh(s)": [2.85, 2.93]}, "own_bonds_Å": {"C1–C4": 1.45, "C4–C6": 1.36, "Si9–I10": 2.57, "Si9–I11": 2.81}, "bader_charge_e": -0.18, "bader_charges_e": {"C1": -0.55, "C4": -0.01, "C6": -0.13, "Si9": 0.91, "I10": -0.37, "I11": -0.21}, "work_function_eV": {"clean": 4.84, "with_it": 4.5}, "d_band_centre_of_the_bonded_atoms_when_clean_eV": -2.06, "largest_move_of_a_slab_atom_Å": 0.27, "wavenumbers_cm-1": "79i 21 43 48 61 72 88 105 121 150 179 225 291 354 394 454 722 745 867 949 975 1005 1024 1190 1270 1376 1422 1551 2950 3015 3041 3049 3140", "structure_Å": "C1 0.00 0.00 2.14; H2 -0.06 -1.10 2.21; H3 1.04 0.33 2.24; C4 -0.92 0.69 3.02; H5 -0.66 1.71 3.31; C6 -2.13 0.20 3.41; H7 -2.75 0.75 4.12; H8 -2.39 -0.85 3.24; Si9 -3.72 0.93 1.38; I10 -5.57 0.32 3.05; I11 -2.69 3.50 1.90; Si(s) -0.42 0.40 0.25; Rh(s) -2.77 0.08 -0.55; Rh(s) -5.39 1.11 -0.42; Rh(s) -3.28 4.61 -0.65; Rh(s) -1.23 2.61 -0.48"}}, "run_times": ["a search for a fragment's poses with the learned potential PET-MAD (107 atoms): 582 s on 16 vCPUs (AMD EPYC).", "a search for a step's saddles with the learned potential PET-MAD, 2 runs (107 atoms): 1,548 to 5,917 s each on 16 vCPUs (Intel Xeon).", "rev-vdW-DF2 search for a saddle and its ends in our DFT code, with the learned potential PET-MAD choosing the steps, 4 runs (107 atoms): 1,434 to 9,035 s each on 16 vCPUs (AMD EPYC, Intel Xeon).", "rev-vdW-DF2 relaxation of a slab in our DFT code (96 atoms): 34 s on 16 vCPUs (AMD EPYC).", "rev-vdW-DF2 single point on a slab in our DFT code, with a search for lower electronic states, 3 runs (96 to 107 atoms): 30 to 326 s each on 16 vCPUs (AMD EPYC, Intel Xeon).", "r²SCAN+rVV10 single point on a slab in our DFT code, with a search for lower electronic states, 2 runs (96 to 107 atoms): 138 to 252 s each on 16 vCPUs (AMD EPYC).", "optB88-vdW single point on a slab in our DFT code, with a search for lower electronic states, 2 runs (96 to 107 atoms): 26 to 42 s each on 16 vCPUs (AMD EPYC).", "RPBE single point on a slab in our DFT code, with a search for lower electronic states, 2 runs (96 to 107 atoms): 19 to 31 s each on 16 vCPUs (AMD EPYC).", "searches for saddles and their ends with a learned potential, and not DFT (107 atoms): 9 s on one shared H100.", "rev-vdW-DF2 force constants of an adsorbate by finite differences in our DFT code, 2 runs (107 atoms): 767 to 1,390 s each on 16 vCPUs (AMD EPYC, Intel Xeon)."]}